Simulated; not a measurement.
{"formula": "NaRhTe2", "space_group": "P-3m1", "property": "effective masses", "method": {"name": "r²SCAN+rVV10 without spin–orbit coupling or phonons, as the bare bands' conductivity masses, averaged over each edge's carriers at 300 K", "program": "The DFT code and BoltzTraP2 26.3.1", "known_error": "We have no test on the edges of a gap that may lie between d levels, whose masses depend strongly on the functional."}, "notes": ["A carrier's mass is the harmonic mean over directions.", "The distance to the next band is the least at one k-point, among the states within 0.1 eV of the edge.", "Spin–orbit coupling on its heavy atoms can change the masses markedly.", "Coordinates of k are in the reciprocal axes of the conventional cell.", "The remaining notes are on the crystal's structure and ground state.", "With spin–orbit coupling a gap in r²SCAN+rVV10 is usually too narrow, so it needn't be nearer the real one than the gap without."], "caution": "The crystal's structure or ground state is in some doubt; see the notes after the results.", "values": {"electron_mass_mₑ": 0.27, "electron_masses_by_direction_mₑ": {"in the ab plane": 0.24, "along c": 0.35}, "electron_density_of_states_mass_mₑ": 0.91, "effective_density_of_conduction_states_at_300_K_per_cm3": 2.2e+19, "conduction_bottom_at": "near k = (0.27, 0, 0.31)", "distance_to_the_next_conduction_band_eV": 0.67, "hole_mass_mₑ": 0.65, "hole_masses_by_direction_mₑ": {"in the ab plane": 0.69, "along c": 0.58}, "hole_density_of_states_mass_mₑ": 2.7, "effective_density_of_valence_states_at_300_K_per_cm3": 1.1e+20, "valence_top_at": "near k = (0.12, 0.1, 0)", "distance_to_the_next_valence_band_eV": 0.11}, "structure": {"cell": {"a": 4.049, "c": 6.96}, "sites": [["Na", "1a", 0, 0, 0], ["Rh", "1b", 0, 0, 0.5], ["Te", "2d", "1/3", "2/3", 0.3105]], "relaxed_in": "r²SCAN+rVV10", "starting_structure": "a calculated one from the Alexandria database"}, "ground_state": {"method": "r²SCAN+rVV10", "program": "dft", "energy_above_hull_meV_per_atom": 10, "magnetic_order": "none"}, "notes_on_the_results": {"notes": ["The remaining notes are on the crystal's structure and ground state.", "In r²SCAN+rVV10, a gap as narrow as this crystal's is often half the real one, or less."]}, "run_times": {"this_property": ["r²SCAN+rVV10 single point with band energies, 6 runs (4 atoms, 288 k-points): from 5 s (bands at 2 k-points) to 13 s (bands at 246 k-points) on 4 vCPUs, summing to 60 s.", "BoltzTraP2, band interpolation and Boltzmann transport (4 atoms, 5 bands, 557 irreducible k-points): 11 s on 4 vCPUs (AMD EPYC).", "Together these used 4.7 vCPU-minutes."]}}